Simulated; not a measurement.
{"formula": "NbAgAu", "space_group": "P4/nmm", "property": "relaxed structure and formation energy", "method": {"name": "r²SCAN", "program": "our DFT code", "known_error": "On alloys and other crystals with few anions or none in our tests, it missed measured formation enthalpies by 0.05 eV per atom and volumes by 1.5% on average. Its competing phases and elements may have used any of our builds. Put on one zero, their energies agreed within 0.13 meV per atom in nine of ten, but about one magnetic run in fifty ended in another state."}, "notes": ["A learned potential took the relaxation's first steps, and DFT finished it. No distortion of lower symmetry was looked for, except any that an order of spins or orbitals brings, so the crystal may be unstable against one.", "The values with spin–orbit coupling rest on a further run, with no atom moved. All the others leave it out. In our tests on six compounds, our DFT code and VASP differed by 0.01 eV per atom on average in the coupling's effect on the formation energy.", "The hull is built from a list of measured and predicted phases of these elements, in the same method. Most of those were relaxed by a learned potential and then loosely by DFT, which in a few left the potential's cell as it was.", "In our tests the cohesive energies of 22 transition metals missed by 0.4 eV per atom on average, and a compound carries its elements' errors in proportion.", "The states at the Fermi level are averaged over about 0.1 eV.", "The formation energy is relative to bcc Nb, fcc Ag and fcc Au.", "Our list of phases has no other structure of this formula, so none was compared."], "structure": {"origin_choice": 2, "cell": {"a": 2.853, "c": 12.903}, "sites": [["Nb", "2c", 0.25, 0.25, 0.0879], ["Ag", "2c", 0.25, 0.25, 0.4182], ["Au", "2c", 0.25, 0.25, 0.749]], "relaxed_in": "r²SCAN", "before_relaxation": {"source": "a calculated one from the Alexandria database", "space_group": "Cmme", "cell": {"a": 3.967, "b": 4.145, "c": 13.097}, "sites": [["Nb", "4g", 0, 0.25, 0.087], ["Ag", "4g", 0, 0.25, 0.4176], ["Au", "4g", 0, 0.25, 0.7502]]}}, "values": {"formation_energy_eV_per_atom": -0.111, "energy_above_hull_meV_per_atom": 22, "cohesive_energy_eV_per_atom": 4.35, "band_gap_eV": 0.0, "states_at_fermi_level_per_eV_per_atom": 0.36, "unenhanced_sommerfeld_coefficient_mJ_per_K2_per_mol_of_atoms": 0.85, "density_g_per_cm3": 12.58, "volume_Å3_per_atom": 17.5, "magnetic_order": "none", "formation_energy_with_spin_orbit_eV_per_atom": -0.124, "band_gap_with_spin_orbit_eV": 0.0, "states_at_fermi_level_with_spin_orbit_per_eV_per_atom": 0.37, "dimensions_of_bonding": 3, "is_polar": false, "nearest_neighbours_Å": {"Ag–Ag": 2.85, "Au–Au": 2.85, "Nb–Nb": 2.85}, "neighbours": {"Nb": "8 Nb (4 at 2.85 and 4 at 3.04 Å) and 4 Au at 2.91 Å [cuboctahedron]", "Ag": "8 Ag (4 at 2.85 and 4 at 2.92 Å) and 4 Au at 2.95 Å [cuboctahedron]", "Au": "4 Au at 2.85 Å, 4 Nb at 2.91 Å and 4 Ag at 2.95 Å [cuboctahedron]"}, "lowest_mixture_of_other_formulas": [{"formula": "Nb3Au2", "space_group": "I4/mmm", "share_of_atoms": 0.556, "formation_energy_eV_per_atom": -0.193, "structure_is_from": "the Materials Project"}, {"formula": "Ag3Au", "space_group": "Pm-3m", "share_of_atoms": 0.444, "formation_energy_eV_per_atom": -0.059, "structure_is_from": "the Materials Project"}], "energy_above_that_mixture_meV_per_atom": 22}, "notes_on_the_results": {"notes": ["The crystal's relaxation began in space group Cmme with 6 atoms in the primitive cell, and ended within 0.03 Å of the higher symmetry of space group P4/nmm.", "No lower state came from starting with parallel or opposed spins."]}, "run_times": {"relaxation_and_ground_state": ["The learned potential PET-MAD, first guess at the structure, which DFT may not use (6 atoms): 11 s on 4 vCPUs (Intel Xeon).", "Our DFT code, r²SCAN single point, 9 runs: from 5 s (6 atoms, 288 k-points, light settings) to 26 s (12 atoms, 144 k-points, spin-polarised, light settings) on 4 vCPUs (AMD EPYC), summing to 2.0 min.", "Our DFT code, r²SCAN single point (12 atoms, 144 k-points, spin-polarised, light settings): 12 s on 16 vCPUs (AMD EPYC).", "Our DFT code, r²SCAN relaxation, 2 runs (6 atoms): 18 s (324 k-points, 7 steps) and 22 s (392 k-points, 6 steps) on 4 vCPUs (AMD EPYC).", "Our DFT code, r²SCAN single point with band energies (6 atoms, 392 k-points, bands at 213 k-points): 20 s on 4 vCPUs (AMD EPYC).", "Our DFT code, r²SCAN single point with density of states (6 atoms, 200 k-points, 1,600-point k-mesh for the density of states): 18 s on 4 vCPUs (AMD EPYC).", "Our DFT code, r²SCAN+SOC single point with density of states (6 atoms, 200 k-points, 1,600-point k-mesh for the density of states): 15 s on 16 vCPUs (AMD EPYC).", "Together these used 21 vCPU-minutes."]}}